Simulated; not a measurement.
{"formula": "HfRuIrAl", "space_group": "F-43m", "property": "phonon spectrum", "method": {"name": "harmonic phonons by finite displacements in r²SCAN", "program": "The DFT code for the forces and phonopy 4.13 for the interpolation, with our own scripts for the force constants and sums", "known_error": "In our tests of r²SCAN on insulators without moments, the highest optical frequency at Γ, without any longitudinal shift, was typically 1.3% from the measured one (91 crystals) and the entropy at 298 K 1.2% (62), with nine in ten within about 6 and 4%, but one soft polar mode was 30% too low."}, "notes": ["The force constants are from frozen waves at 3 distinct wavevectors, on a superlattice that is at least 8 Å across.", "On a superlattice under 10 Å across the displacements may be off by 5% or more, since it has few of the long waves on which they rest.", "The sums over the modes are given whether or not the crystal survives to each temperature, and leave out anharmonicity and thermal expansion.", "An instability between the calculated wavevectors could be missed, as could a weak one to a uniform strain.", "The Debye temperature is that of a Debye spectrum with the same mean frequency, and can lie far from the usual one, which rests on the sound waves.", "The dispersion's lines are in the reciprocal axes of the conventional cell, and run from Γ up to the wave that doubles the primitive cell. A point with * is interpolated, which is least sure for the lowest branches, and can make a real mode imaginary. On a superlattice under 10 Å across, a low mode with * can be off by half or more, as one was in our test of HfVGe. Without the LO–TO splitting, its longitudinal modes may be too low at ζ = 0, and any interpolated point is less sure.", "The values leave out spin–orbit coupling.", "The remaining notes are on the crystal's structure and ground state.", "The ground state's two gaps alone don't show whether spin–orbit coupling has inverted the bands.", "In an intermetallic compound, boride, carbide or silicide of a transition metal, the gap in r²SCAN can be too wide as well as too narrow."], "caution": "Some of these results are doubtful; see the notes after them.", "values": {"has_imaginary_modes": false, "highest_frequency_cm-1": 353, "optical_frequencies_at_gamma_cm-1": [175, 175, 175, 215, 215, 215, 283, 283, 283], "frequencies_at_zone_boundary_cm-1": {"L": [100, 100, 148, 159, 159, 179, 201, 201, 214, 283, 283, 304], "X": [113, 113, 147, 147, 149, 150, 198, 198, 213, 288, 288, 353]}, "dispersion_cm-1": {"(ζ, 0, 0)": {"ζ = 0": [0, 0, 0, 175, 175, 175, 215, 215, 215, 283, 283, 283], "ζ = 1/4*": [40, 40, 74, 171, 171, 178, 212, 213, 213, 283, 283, 288], "ζ = 1/2*": [77, 77, 126, 159, 159, 174, 206, 209, 209, 283, 283, 310], "ζ = 3/4*": [105, 105, 146, 149, 149, 160, 203, 203, 208, 286, 286, 340], "ζ = 1": [113, 113, 147, 147, 149, 150, 198, 198, 213, 288, 288, 353]}, "(ζ, ζ, 0)": {"ζ = 0": [0, 0, 0, 175, 175, 175, 215, 215, 215, 283, 283, 283], "ζ = 1/4*": [56, 62, 95, 168, 171, 175, 207, 213, 214, 282, 284, 290], "ζ = 1/2*": [98, 103, 140, 154, 164, 170, 195, 207, 213, 286, 299, 299], "ζ = 3/4*": [110, 124, 142, 143, 151, 168, 196, 200, 213, 289, 293, 333], "ζ = 1": [113, 113, 147, 147, 149, 150, 198, 198, 213, 288, 288, 353]}, "(ζ, ζ, ζ)": {"ζ = 0": [0, 0, 0, 175, 175, 175, 215, 215, 215, 283, 283, 283], "ζ = 1/8*": [38, 38, 60, 173, 174, 174, 212, 212, 216, 282, 282, 286], "ζ = 1/4*": [70, 70, 112, 169, 170, 170, 207, 207, 218, 282, 282, 294], "ζ = 3/8*": [92, 92, 142, 163, 163, 171, 202, 202, 217, 282, 282, 301], "ζ = 1/2": [100, 100, 148, 159, 159, 179, 201, 201, 214, 283, 283, 304]}}, "density_of_states": {"bin_width_cm-1": 20, "percent_of_modes": [0, 0, 1, 2, 5, 10, 2, 18, 13, 6, 19, 0, 0, 0, 17, 6, 2, 1]}, "mean_frequency_cm-1": 194, "mean_frequency_by_element_cm-1": {"Hf": 154, "Ru": 193, "Ir": 140, "Al": 287}, "debye_temperature_of_the_mean_frequency_K": 371, "widest_gap_cm-1": 62, "branch_groups": [{"branches": 6, "range_cm-1": [0, 179], "kinetic_energy_percent": {"Ir": 46, "Hf": 41, "Ru": 11}}, {"branches": 3, "range_cm-1": [193, 218], "kinetic_energy_percent": {"Ru": 75, "Hf": 15}}, {"branches": 3, "range_cm-1": [280, 353], "kinetic_energy_percent": {"Al": 92}}], "zero_point_energy_meV_per_atom": 36.0, "vibrational_free_energy_meV_per_atom": {"50 K": 36, "100 K": 33, "200 K": 18, "298 K": -8, "600 K": -129, "1000 K": -348}, "vibrational_entropy_J_per_K_mol_atoms": {"50 K": 1.8, "100 K": 8.2, "200 K": 20.6, "298 K": 29.4, "600 K": 46.1, "1000 K": 58.7}, "isochoric_heat_capacity_J_per_K_mol_atoms": {"50 K": 4.9, "100 K": 13.9, "200 K": 21.0, "298 K": 23.0, "600 K": 24.4, "1000 K": 24.8}, "isochoric_specific_heat_at_298_K_J_per_g_K": 0.185, "mean_on_site_force_constant_N_per_m": {"Hf": 275, "Ru": 230, "Ir": 238, "Al": 133}, "rms_displacement_along_one_axis_at_298_K_Å": {"Hf": 0.051, "Ru": 0.052, "Ir": 0.051, "Al": 0.067}, "rms_displacement_along_one_axis_at_0_K_Å": {"Hf": 0.026, "Ru": 0.03, "Ir": 0.026, "Al": 0.048}}, "structure": {"cell": {"a": 6.249}, "sites": [["Hf", "4a", 0, 0, 0], ["Ru", "4c", 0.25, 0.25, 0.25], ["Ir", "4d", 0.75, 0.75, 0.75], ["Al", "4b", 0.5, 0.5, 0.5]], "relaxed_in": "r²SCAN", "starting_structure": "a calculated one from the Alexandria database"}, "ground_state": {"method": "r²SCAN", "program": "dft", "energy_above_hull_meV_per_atom": 0, "magnetic_order": "none"}, "notes_on_the_results": {"notes": ["With so small a gap the electrons are smeared by 0.15 eV, as a metal's are, which can put some of them across it.", "The band gap in r²SCAN is too small for Born charges, so the LO–TO splitting is left out near Γ, and the top of each band of modes may be too low. So may the highest frequency, and any gap between the bands may be too wide or not be real.", "The zone's boundary is listed only where a wave doubles the cell. The softest mode there has 46% of its kinetic energy on Ir and 46% on Hf, and moves the atoms mostly across the wavevector."]}, "run_times": {"this_property": ["r²SCAN single point (4 atoms, 14×14×14 k-mesh): 15 s on 4 vCPUs (AMD EPYC).", "r²SCAN single point, 11 runs: from 36 s (4 atoms, 14×14×14 k-mesh) to 58 s (8 atoms, 1,372 k-points) on 16 vCPUs (AMD EPYC), summing to 8.6 min.", "phonopy, phonon spectrum and thermal properties from given force constants (4 atoms): 2 s on 4 vCPUs (AMD EPYC).", "phonopy, phonon density of states from given force constants (4 atoms): 2 s on 4 vCPUs (AMD EPYC).", "phonopy, phonon dispersion from given force constants (4 atoms): 2 s on 4 vCPUs (AMD EPYC).", "Together these used 2.3 vCPU-hours."]}}